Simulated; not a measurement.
{"material": "amorphous SiO₂/largely crystalline HfO₂ with an oxide layer of U, at 10.9×10¹⁴ cations/cm²", "family": "thinner and thicker dipole layers between amorphous silica and largely crystalline hafnia", "design": {"dopant": "U", "codopant": null, "share": 50, "cations": 12}, "added_cations_1e14_per_cm2": {"U": 10.88}, "method": "Learned potentials made this structure. NEP89 quenched the two films, and PET-MAD relaxed them, and then, with every mass set to 25 u, melted the middle of the stack at 5000 K, held it at 3200 K for 4.5 ps, cooled it to 1400 K in 9 ps and then to 100 K, and relaxed it. r²SCAN at 500 eV (PAW, Γ point, dipole correction) then relaxed it for up to 12 steps, towards 0.12 eV/Å. Atoms tagged 0 stayed where the potentials put them, and those tagged 2 moved as one body. The undoped stacks' and crystalline oxides' values were calculated beforehand in the DFT code, with the same PAW files. A threshold shift is the vacuum step of a blank, which is the same stack with a layer of HfO₂, less this stack's. The blank's layer has as many cations as this one. What HSE06 adds to the blank is taken from a blank with eight. No cell was tested for whether bonds still join the silica to the hafnia.", "check_against_measurements": "At this dose the method failed its check. With La, Al and Y, mean shifts from the blank were 0.37 V off, where predicting no shift gives 0.29, though the three came out in the measured order. From the stack with no layer, which wasn't the check's zero, they were 0.20 V off. The measured values were interpolated or scaled from other doses, and the other elements and quantities are unchecked at this one. No measured shift was compared for U.", "limits": "There is no silicon channel, gate metal or fixed charge, and the layer was put at the interface by hand. The potentials have no explicit long-range electrostatics. PET-MAD's energies favour large dipoles more than r²SCAN's do, so it probably exaggerates differences between layers. The slab's free faces can set its gap. The melt's height is fixed by an assumed volume for each oxide, which the added thickness mostly repeats.", "note": "This is one small glass. Its step scatters from glass to glass by 0.6 to 1.2 V, depending on the layer, so only the mean of many is a prediction. A state's shares are as the DFT code divides it among the atoms, and another division would give other shares.", "zero_of_the_shifts": "The blank only adds HfO₂ to HfO₂, which should shift nothing, yet its vacuum step lies 0.41 ± 0.05 V from that of the stack with no layer, for an unknown cause. So the zero of these shifts is unsure by about that much, and those from the blank were mostly more negative than the measured ones. This layer's mean shift is negative from the blank and positive from the stack with no layer, so the calculation doesn't show which way it moves a threshold.", "threshold_shift_of_all_cells_V": {"mean": -0.301, "standard_error": 0.068, "cells": 117, "mean_from_the_stack_with_no_layer": 0.096}, "r2SCAN": {"vacuum_step_hafnia_less_silica_eV": -1.569, "slab_gap_eV": 1.838, "highest_filled_state_shares": {"O": 0.74, "Si": 0.0, "Hf": 0.0, "U": 0.26}, "lowest_empty_state_shares": {"O": 0.12, "Si": 0.0, "Hf": 0.0, "U": 0.87}, "threshold_shift_V": -0.145, "largest_force_left_eV_per_angstrom": 0.987, "dopants": {"U": {"effective_coordination_number": 4.37, "oxygen_bond_angstrom": 2.0, "share_of_its_oxygens_on_Si": 0.26, "share_of_its_oxygens_on_Hf": 0.22}}, "Si_O_Si_bridges": 42, "oxygens_on_one_Si": 12, "O_O_bonds": 0}, "structure_from_the_learned_potentials": {"cell_angstrom": [10.5, 10.5, 33.0], "elements": "O Si Si O O Si Si O O Si O O O O O O Si Si O O O O O Si O O O O O Si O O Si Si Si O O O O O Si O Si O O Si O Si O O O O O O Si Si Si O Si O Si O O O O O Si Si Si O O O O O O O Hf O O Hf Hf O Hf O Hf O O Hf O O O Hf O O Hf O Hf O O Hf O O O O Hf O O O Hf Hf O O O Hf O Hf O Hf O O O Hf O Hf O Hf O O O Hf O O Hf O O Hf O Hf O O O Hf O O O O O O U O O U O O U U U O O O U O O O O U O O U O O O O U O U O O U O O O O U O O O O O O O O", "tags": "011101101001001000001100111100000101100011010011010001100011010011011000122121121211212112122221111211222212211222212111211221121211122122112122111111111111111111111111111111111111111111111111", "positions_angstrom": [[3.617, 1.126, 7.569], [10.132, 1.297, 12.02], [7.58, 2.693, 13.048], [7.604, 0.674, 10.082], [2.63, 7.328, 5.742], [7.021, 5.514, 11.829], [3.566, 0.938, 11.295], [6.095, 4.151, 5.979], [8.979, 5.954, 20.242], [1.507, 3.139, 6.365], [9.418, 0.23, 6.196], [2.094, 8.328, 10.205], [2.141, 4.634, 6.126], [0.182, 6.115, 6.188], [6.12, 2.799, 10.297], [10.441, 2.784, 6.032], [6.279, 2.517, 6.169], [1.749, 6.162, 6.518], [7.219, 9.412, 7.047], [8.988, 1.961, 8.119], [2.83, 10.116, 11.9], [9.09, 2.416, 12.56], [2.459, 2.173, 5.468], [8.832, 9.543, 7.148], [6.926, 4.024, 12.407], [4.567, 8.218, 11.303], [9.056, 8.114, 10.947], [6.772, 6.389, 13.172], [9.32, 8.074, 6.752], [2.61, 7.685, 8.837], [4.846, 8.746, 6.509], [6.202, 2.205, 7.768], [6.778, 5.261, 6.969], [9.188, 8.758, 12.463], [9.443, 6.507, 7.124], [10.14, 1.324, 10.389], [6.714, 1.442, 12.465], [1.699, 2.822, 7.96], [9.465, 6.393, 8.755], [7.808, 2.2, 5.717], [8.582, 9.001, 17.069], [5.932, 6.081, 10.746], [3.26, 8.761, 6.285], [5.604, 9.003, 18.879], [5.09, 1.649, 5.452], [9.194, 1.832, 6.494], [2.784, 1.58, 10.026], [3.0, 8.576, 11.529], [9.324, 9.931, 8.647], [8.427, 5.602, 11.058], [3.969, 6.852, 9.151], [2.619, 8.9, 7.763], [6.53, 4.688, 8.469], [9.72, 10.279, 12.429], [6.375, 1.307, 10.898], [3.077, 2.262, 8.596], [6.088, 8.315, 7.415], [6.265, 6.781, 6.925], [9.494, 6.618, 10.388], [1.041, 1.721, 12.622], [3.602, 1.123, 5.938], [5.021, 0.458, 10.716], [8.343, 5.433, 6.625], [1.749, 6.509, 8.125], [7.785, 8.779, 13.311], [2.604, 1.853, 18.961], [5.746, 3.326, 8.846], [9.023, 0.872, 9.33], [5.2, 7.35, 10.084], [5.972, 8.356, 9.048], [3.092, 10.142, 5.435], [4.138, 3.494, 8.696], [2.417, 5.205, 14.771], [0.288, 8.073, 25.541], [0.336, 9.824, 27.496], [6.739, 1.148, 17.541], [1.702, 9.823, 26.021], [6.663, 0.93, 22.008], [9.049, 10.441, 17.701], [6.951, 2.816, 26.04], [0.307, 8.198, 23.314], [5.54, 1.071, 25.551], [10.414, 9.944, 19.986], [4.763, 2.789, 17.635], [9.543, 4.567, 27.132], [4.392, 5.949, 17.914], [8.395, 9.82, 27.562], [0.278, 4.734, 23.344], [7.23, 8.046, 22.03], [8.062, 4.566, 25.753], [6.801, 6.241, 23.884], [6.951, 6.317, 26.039], [3.138, 9.821, 27.556], [8.397, 6.32, 27.561], [1.702, 2.822, 26.019], [7.332, 9.201, 16.074], [5.311, 4.716, 23.44], [5.396, 1.376, 19.947], [9.566, 6.559, 23.305], [6.954, 9.818, 26.035], [1.588, 9.94, 23.893], [1.948, 1.723, 15.211], [5.581, 2.816, 27.512], [5.536, 4.566, 25.553], [1.701, 6.323, 26.021], [2.817, 8.073, 25.737], [9.537, 9.797, 23.749], [8.066, 8.068, 25.748], [9.541, 8.069, 27.131], [7.614, 2.805, 22.042], [2.341, 4.212, 12.528], [5.537, 8.062, 25.553], [8.396, 2.816, 27.565], [9.543, 1.069, 27.13], [5.582, 6.314, 27.512], [2.829, 10.072, 22.005], [0.286, 4.571, 25.54], [5.613, 7.976, 23.375], [6.342, 2.824, 23.793], [1.141, 10.079, 18.138], [0.338, 2.822, 27.497], [5.307, 0.873, 23.455], [7.914, 2.944, 20.025], [4.284, 4.57, 27.134], [5.581, 9.818, 27.503], [2.91, 6.288, 22.223], [1.549, 6.321, 23.919], [2.82, 1.07, 25.735], [2.862, 6.531, 20.032], [4.284, 8.069, 27.134], [4.672, 7.426, 21.533], [7.266, 6.491, 16.236], [0.288, 1.016, 23.408], [2.816, 4.575, 25.738], [0.337, 6.32, 27.498], [8.145, 9.908, 22.265], [0.29, 1.076, 25.54], [4.286, 1.069, 27.132], [3.645, 1.33, 22.56], [1.941, 8.166, 22.087], [8.068, 1.068, 25.745], [8.056, 6.132, 22.053], [3.139, 2.821, 27.548], [3.139, 6.323, 27.553], [1.878, 7.675, 15.324], [3.45, 9.693, 20.135], [8.995, 4.19, 22.631], [3.294, 8.289, 17.648], [4.594, 0.731, 18.513], [1.063, 5.398, 21.605], [7.515, 2.788, 14.654], [8.342, 1.619, 18.632], [1.068, 2.868, 23.792], [10.421, 4.913, 13.697], [1.044, 6.181, 13.098], [3.389, 5.702, 16.36], [4.34, 7.757, 19.472], [9.526, 5.605, 17.698], [3.724, 4.461, 22.366], [4.716, 2.323, 14.929], [0.627, 5.993, 19.413], [0.466, 7.923, 19.28], [1.601, 6.327, 17.538], [10.195, 7.792, 13.289], [4.331, 9.527, 23.285], [1.467, 8.628, 16.869], [3.871, 0.234, 16.948], [4.817, 7.553, 15.231], [2.367, 2.857, 13.824], [6.597, 4.657, 21.851], [8.494, 0.001, 20.251], [10.066, 2.567, 17.005], [9.81, 8.737, 21.53], [6.007, 2.98, 16.112], [9.958, 8.543, 16.304], [7.785, 5.932, 18.263], [10.293, 1.528, 19.336], [6.758, 9.768, 23.933], [6.619, 7.75, 14.701], [0.781, 4.16, 19.242], [9.065, 1.491, 22.57], [6.319, 6.283, 19.362], [4.258, 6.486, 23.8], [1.238, 2.36, 17.792], [7.372, 3.719, 17.407], [3.752, 1.962, 12.495], [5.002, 4.855, 15.55], [0.969, 0.362, 21.492], [8.274, 8.03, 18.306], [0.419, 6.238, 11.049], [2.46, 7.522, 12.646], [2.347, 3.773, 16.945]]}, "structure_after_r2SCAN": {"cell_angstrom": [10.5, 10.5, 33.0], "elements": "O Si Si O O Si Si O O Si O O O O O O Si Si O O O O O Si O O O O O Si O O Si Si Si O O O O O Si O Si O O Si O Si O O O O O O Si Si Si O Si O Si O O O O O Si Si Si O O O O O O O Hf O O Hf Hf O Hf O Hf O O Hf O O O Hf O O Hf O Hf O O Hf O O O O Hf O O O Hf Hf O O O Hf O Hf O Hf O O O Hf O Hf O Hf O O O Hf O O Hf O O Hf O Hf O O O Hf O O O O O O U O O U O O U U U O O O U O O O O U O O U O O O O U O U O O U O O O O U O O O O O O O O", "tags": "011101101001001000001100111100000101100011010011010001100011010011011000122121121211212112122221111211222212211222212111211221121211122122112122111111111111111111111111111111111111111111111111", "positions_angstrom": [[3.617, 1.126, 7.569], [10.19, 1.348, 12.112], [7.561, 2.813, 13.054], [7.607, 0.698, 10.134], [2.63, 7.328, 5.742], [7.033, 5.702, 11.896], [3.543, 1.009, 11.339], [6.095, 4.151, 5.979], [9.179, 7.062, 20.146], [1.507, 3.139, 6.365], [9.418, 0.23, 6.196], [2.059, 8.374, 10.164], [2.141, 4.634, 6.126], [0.182, 6.115, 6.188], [6.118, 2.832, 10.308], [10.441, 2.784, 6.032], [6.279, 2.517, 6.169], [1.749, 6.162, 6.518], [7.219, 9.412, 7.047], [8.988, 1.961, 8.119], [2.771, 10.191, 11.891], [9.065, 2.349, 12.712], [2.459, 2.173, 5.468], [8.832, 9.543, 7.148], [7.072, 4.156, 12.315], [4.513, 8.314, 11.26], [9.494, 8.26, 10.84], [6.752, 6.517, 13.279], [9.32, 8.074, 6.752], [2.61, 7.685, 8.837], [4.846, 8.746, 6.509], [6.202, 2.205, 7.768], [6.778, 5.261, 6.969], [9.45, 8.786, 12.393], [9.443, 6.507, 7.124], [10.095, 1.333, 10.48], [6.657, 1.576, 12.508], [1.699, 2.822, 7.96], [9.465, 6.393, 8.755], [7.808, 2.2, 5.717], [8.842, 9.928, 16.754], [5.903, 6.166, 10.817], [3.26, 8.761, 6.285], [5.806, 10.141, 18.762], [5.09, 1.649, 5.452], [9.194, 1.832, 6.494], [2.79, 1.639, 10.056], [2.942, 8.657, 11.488], [9.324, 9.931, 8.647], [8.425, 5.948, 11.15], [3.969, 6.852, 9.151], [2.619, 8.9, 7.763], [6.53, 4.688, 8.469], [10.04, 10.287, 12.55], [6.375, 1.36, 10.929], [3.077, 2.262, 8.596], [6.088, 8.315, 7.415], [6.265, 6.781, 6.925], [9.612, 6.687, 10.353], [1.047, 1.979, 12.722], [3.602, 1.123, 5.938], [5.01, 0.514, 10.816], [8.343, 5.433, 6.625], [1.749, 6.509, 8.125], [7.912, 8.888, 12.968], [2.727, 2.968, 19.002], [5.746, 3.326, 8.846], [9.026, 0.877, 9.348], [5.172, 7.394, 10.089], [5.972, 8.356, 9.048], [3.092, 10.142, 5.435], [4.138, 3.494, 8.696], [2.164, 6.501, 14.927], [0.538, 9.295, 25.464], [0.587, 11.046, 27.418], [6.577, 2.068, 17.258], [1.953, 11.044, 25.943], [6.895, 2.132, 21.923], [8.909, 11.458, 17.398], [7.202, 4.038, 25.962], [0.55, 9.39, 23.268], [5.79, 2.293, 25.473], [10.624, 11.03, 19.966], [4.802, 3.874, 17.538], [9.793, 5.789, 27.054], [4.417, 6.694, 17.906], [8.645, 11.042, 27.484], [0.508, 5.912, 23.282], [7.45, 9.238, 21.952], [8.313, 5.788, 25.675], [7.062, 7.443, 23.793], [7.201, 7.539, 25.962], [3.388, 11.043, 27.478], [8.647, 7.542, 27.484], [1.952, 4.044, 25.941], [7.699, 9.775, 15.61], [5.585, 5.918, 23.349], [5.84, 2.535, 19.744], [9.819, 7.743, 23.254], [7.205, 11.04, 25.957], [1.846, 11.158, 23.812], [1.87, 1.706, 15.361], [5.831, 4.038, 27.434], [5.786, 5.787, 25.475], [1.951, 7.545, 25.943], [3.068, 9.295, 25.659], [9.778, 11.02, 23.688], [8.316, 9.29, 25.67], [9.792, 9.291, 27.053], [7.869, 3.993, 21.916], [2.693, 4.54, 12.904], [5.787, 9.284, 25.475], [8.646, 4.038, 27.487], [9.794, 2.291, 27.052], [5.832, 7.536, 27.434], [3.066, 11.248, 21.943], [0.536, 5.793, 25.462], [5.854, 9.175, 23.301], [6.607, 4.03, 23.688], [1.257, 11.139, 18.061], [0.589, 4.044, 27.419], [5.55, 2.083, 23.372], [8.214, 3.979, 19.884], [4.535, 5.792, 27.056], [5.831, 11.04, 27.425], [3.143, 7.451, 22.143], [1.794, 7.502, 23.829], [3.07, 2.292, 25.657], [3.057, 7.644, 19.984], [4.535, 9.291, 27.056], [4.91, 8.594, 21.414], [7.466, 7.085, 16.118], [0.517, 2.216, 23.327], [3.066, 5.796, 25.66], [0.588, 7.542, 27.42], [8.366, 11.114, 22.211], [0.541, 2.298, 25.462], [4.536, 2.291, 27.054], [3.898, 2.513, 22.45], [2.167, 9.346, 22.03], [8.318, 2.29, 25.667], [8.322, 7.341, 21.984], [3.389, 4.043, 27.47], [3.389, 7.545, 27.475], [2.511, 9.238, 15.153], [3.697, 10.827, 20.07], [9.233, 5.377, 22.547], [3.58, 9.176, 17.662], [4.674, 1.788, 18.578], [1.281, 6.52, 21.511], [7.325, 3.086, 14.634], [8.319, 2.631, 18.422], [1.305, 4.064, 23.717], [10.927, 4.591, 13.899], [1.127, 6.084, 13.023], [3.413, 6.618, 16.378], [4.605, 8.808, 19.362], [9.758, 6.414, 17.663], [3.997, 5.651, 22.284], [4.413, 2.958, 14.964], [0.892, 7.104, 19.344], [0.666, 8.985, 19.361], [1.735, 7.518, 17.354], [10.192, 7.648, 13.274], [4.59, 10.721, 23.188], [1.881, 10.071, 16.585], [3.741, 1.214, 17.116], [5.037, 8.28, 15.232], [2.425, 2.954, 13.996], [6.864, 5.861, 21.741], [8.671, 1.061, 20.093], [10.09, 3.491, 16.983], [9.987, 9.886, 21.519], [5.928, 3.797, 16.001], [10.341, 9.728, 16.138], [8.05, 6.814, 18.204], [10.442, 2.525, 19.214], [7.005, 10.984, 23.851], [6.78, 8.185, 14.544], [1.192, 5.296, 19.053], [9.323, 2.668, 22.413], [6.539, 7.383, 19.142], [4.514, 7.69, 23.704], [1.285, 3.31, 17.792], [7.551, 4.401, 17.393], [3.668, 2.018, 12.583], [4.933, 5.612, 15.402], [1.184, 1.499, 21.424], [8.567, 8.886, 17.951], [0.47, 6.055, 11.007], [2.37, 7.606, 12.555], [2.322, 4.413, 16.502]]}, "run_times": ["melt and quench of 2 cells with the learned potential PET-MAD, 64 runs (192 atoms): 3,184 to 7,906 s each on 4 vCPUs (AMD EPYC, Intel Xeon).", "r²SCAN relaxation, 128 runs (192 atoms): 1,016 to 10,690 s each on 16 vCPUs (AMD EPYC, Intel Xeon).", "HSE06 single point, 4 runs (192 atoms): 844 to 1,442 s each on 16 vCPUs (AMD EPYC)."]}